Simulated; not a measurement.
{"formula": "Cd2V2O7", "space_group": "P-1", "property": "orbital make-up of the electronic states", "method": {"name": "r²SCAN, with Löwdin's projections of the states", "program": "our DFT code", "known_error": "In our tests on 61 crystals, our DFT code and VASP agreed within 0.05 eV on a centre and 1 point on a share nine times in ten, but another choice of orbitals often changes a share by 10 to 60% of itself, and typically moves a centre by 0.1 eV, or by 0.3 for an early metal's d and 0.7 for a metal's p."}, "notes": ["Our DFT code projects the states on free atoms' orbitals, made orthogonal by Löwdin's method, and our own script averages over energy, so counts and shares are approximate.", "A shell's centre is the mean energy of the middle 80% of its filled states, over all its element's atoms, and its marks are the means around their 10% and 90% points. Its count includes its share of the bonds, so a formally empty shell has one too.", "What a shell has below the lowest energy that is counted, as in the 2s bands of N, O and F, is left out, so its count can be short.", "In our tests against measurement (in arXiv:1505.05245 and arXiv:2007.11150), r²SCAN put the d states of Zn and Cd 1.6 to 3.2 eV too high.", "Energies are from the valence-band top, and states are counted down to −12 eV, or −17 for Cd 4d. A shell may have gaps between its marks, so its centre is a mean and needn't be a level. Weight in a distant band can pull a mark far out, and the centre too.", "The shares of the highest filled and the lowest empty state are means over any states that are degenerate with them. Those within 0.3 eV can differ, since a flatter band nearby can outweigh that state.", "The rest of the states lies in shells that aren't named, such as most elements' outer s, or in no orbital, as between the atoms. Most metals' empty p shells aren't projected on, so their neighbours' counts and shares take in part of that weight.", "The remaining notes are on the crystal's structure and ground state.", "A real form can lie above another if it is made at high pressure or temperature. DFT can also misrank two forms, as r²SCAN puts rutile above anatase, and hcp Co above bcc.", "In our tests on thirteen oxides of pentavalent V, the gap in r²SCAN was from 13% narrower than the measured one to 30% wider, and more often wider."], "structure": {"cell": {"a": 6.591, "b": 6.902, "c": 7.009, "alpha": 83.19, "beta": 63.95, "gamma": 79.79}, "sites": [["Cd", "2i", 0.2421, 0.339, 0.3367], ["Cd", "2i", 0.2508, 0.968, 0.7436], ["V", "2i", 0.228, 0.4554, 0.8439], ["V", "2i", 0.2903, 0.8356, 0.2418], ["O", "2i", 0.0505, 0.4145, 0.1319], ["O", "2i", 0.1383, 0.9562, 0.1095], ["O", "2i", 0.1396, 0.6681, 0.4181], ["O", "2i", 0.2711, 0.2945, 0.666], ["O", "2i", 0.3447, 0.006, 0.3755], ["O", "2i", 0.3812, 0.6451, 0.7455], ["O", "2i", 0.4577, 0.29, 0.9342]], "relaxed_in": "r²SCAN", "starting_structure": "a measured one from the Crystallography Open Database"}, "values": {"filled_shells": {"Cd 4d": {"electrons_per_atom": 9.9, "centre_eV": -5.98, "lower_mark_eV": -6.3, "upper_mark_eV": -4.2}, "V 3d": {"electrons_per_atom": 2.9, "centre_eV": -2.98, "lower_mark_eV": -4.5, "upper_mark_eV": -1.4}, "O 2p": {"electrons_per_atom": 4.9, "centre_eV": -2.03, "lower_mark_eV": -4.5, "upper_mark_eV": -0.3}}, "shares_within_0.3_eV_of_the_valence_band_top_percent": {"O 2p": 92, "Cd 4d": 4, "V 3d": 2, "the rest": 2}, "shares_within_0.3_eV_of_the_conduction_band_bottom_percent": {"V 3d": 75, "O 2p": 17, "the rest": 8}, "shares_of_the_highest_filled_state_percent": {"O 2p": 93, "Cd 4d": 5, "V 3d": 1, "the rest": 1}, "shares_of_the_lowest_empty_state_percent": {"V 3d": 74, "O 2p": 16, "the rest": 10}}, "ground_state": {"method": "r²SCAN", "program": "our DFT code", "energy_above_hull_meV_per_atom": 6, "magnetic_order": "none"}, "notes_on_the_results": {"notes": ["The remaining notes are on the crystal's structure and ground state.", "The crystal lies 6 meV per atom above another structure of this formula, one from the Materials Project in space group C2/m."]}, "run_times": {"this_property": ["Our DFT code, r²SCAN single point with density of states (22 atoms, 80 k-points, 720-point k-mesh for the density of states): 66 s on 16 vCPUs (AMD EPYC)."]}}